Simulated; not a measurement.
{"formula": "Cu3TaTe3S", "space_group": "R3m", "property": "electric field gradients and quadrupole couplings", "method": {"name": "r²SCAN+rVV10", "program": "dft", "known_error": "In our tests on 74 crystals, 83 quadrupole couplings of various elements lay typically 10% from the measured ones, and within 25% four times in five, though small ones can be far off."}, "notes": ["The gradients are for atoms at rest. Vzz is the tensor's principal value of largest size. A coupling is the size of eQVzz/h, for the isotope's tabulated quadrupole moment Q (Stone, IAEA, INDC(NDS)-0833, 2021).", "Spin–orbit coupling is left out, which can move the gradients at and beside Ta and Te. In our tests it moved some heavy elements' by next to nothing, and Bi's in Bi₂Se₃ by over half.", "The remaining notes are on the crystal's structure and ground state.", "r²SCAN+rVV10 puts Cu's and Ag's filled d levels too high, so such a compound's gap is typically 0.6 to 1.1 eV too narrow, and can close."], "values": {"sites": {"Cu": {"Vzz_1e21_V_per_m2": -1.75, "asymmetry": 0.1, "Vzz_axis": "at 50° to its shortest bond (to S)", "isotope": "63Cu", "quadrupole_coupling_size_MHz": 9.31, "highest_NQR_line_MHz": 4.66}, "Ta": {"Vzz_1e21_V_per_m2": -6.05, "asymmetry": 0.0, "isotope": "181Ta", "quadrupole_coupling_size_MHz": 464, "highest_NQR_line_MHz": 99.4}, "Te": {"Vzz_1e21_V_per_m2": -10.6, "asymmetry": 0.17}, "S": {"Vzz_1e21_V_per_m2": -5.4, "asymmetry": 0.0, "isotope": "33S", "quadrupole_coupling_size_MHz": 9.06, "highest_NQR_line_MHz": 4.53}}}, "structure": {"cell": {"a": 8.12, "c": 10.245}, "sites": [["Cu", "9b", 0.161, 0.839, 0], ["Ta", "3a", 0, 0, 0.1705], ["Te", "9b", 0.1776, 0.8224, 0.2544], ["S", "3a", 0, 0, 0.9452]], "relaxed_in": "r²SCAN+rVV10", "starting_structure": "a calculated one, made by putting other elements into a structure from the Materials Project or the Crystallography Open Database and relaxing it with the learned potential PET-OMat"}, "ground_state": {"method": "r²SCAN+rVV10", "program": "dft", "energy_above_hull_meV_per_atom": 18, "magnetic_order": "none"}, "notes_on_the_results": {"notes": ["Among the atoms of Cu, Vzz lies along 3 different directions.", "By Löwdin's projections, Cu's d orbitals hold 9.76 electrons, and dxy + dx²−y² − (dxz + dyz)/2 − dz² is +0.03, with z along the axis of Vzz. These counts move charge from anions to cations, so they compare only between sites with like neighbours, and to about 0.03 electron. A positive imbalance makes Vzz more positive, but uneven p orbitals, which aren't counted, often outweigh it."]}, "run_times": {"this_property": ["r²SCAN+rVV10 single point with electric field gradients (8 atoms, 256 k-points): 18 s on 4 vCPUs (AMD EPYC).", "r²SCAN+rVV10 single point (8 atoms, 256 k-points): 27 s on 4 vCPUs (AMD EPYC).", "Together these used 3.0 vCPU-minutes."]}}